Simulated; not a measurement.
{"formula": "FrZnAmTe3", "space_group": "Cmcm", "property": "Bader charges", "method": {"name": "r²SCAN+rVV10, with Bader's analysis of the density", "program": "our DFT code", "known_error": "In our tests on over 100 crystals, our DFT code's and VASP's mean charges of an element differed by 0.01 e in the median, and by about 0.3 e at most, in perchlorates, where our DFT code's match a calculation with all the electrons."}, "notes": ["A Bader charge is not an oxidation state: in a salt it's usually smaller, and in an alloy it also counts how the atoms share the space.", "Our own script averages the atoms' charges, and gives any maximum of the density on a bond between two like atoms of a non-metal or metalloid to those atoms.", "Electrons between the atoms, as in an electride, count as an atom's unless the density has a maximum there.", "The values leave out spin–orbit coupling.", "The remaining notes are on the crystal's structure and ground state.", "Nearly all the compounds of Am and Fr from which the hull is built are copies of like elements' compounds, so a missing competing phase is likelier than usual.", "A partly filled 5f shell has several states in r²SCAN, and a calculation can end in one that is up to 0.1 eV per atom above the lowest, with another gap and another ranking of the magnetic orders. In our tests, r²SCAN's volumes for metals with moments on americium ran from 4 to 15% too large. In our tests against measurement, r²SCAN bound trivalent americium too weakly, by about 0.8 eV for each Am atom, and tetravalent by 0.4. So it can make americium divalent where it really isn't.", "The ground state's moments on americium are the spins alone, without the orbital moments that spin–orbit coupling brings. In trivalent americium, the usual kind, the orbital moment cancels the spin, so americium may really have no moment.", "DFT can miss strong correlation in the 5f bands of americium, so the real states at the Fermi level may be quite different.", "r²SCAN+rVV10 can give a metal moments that are too large, or that the real one lacks, and can choose the wrong order."], "caution": "The crystal's structure or ground state is in some doubt; see the notes after the results.", "values": {"mean_charges_e": {"Fr": 0.79, "Zn": 0.53, "Am": 1.48, "Te": -0.93}, "mean_basin_volumes_Å3": {"Fr": 44.0, "Zn": 16.7, "Am": 22.6, "Te": 47.1}}, "structure": {"cell": {"a": 4.454, "b": 16.916, "c": 11.926}, "sites": [["Fr", "4c", 0, 0.259, 0.25], ["Zn", "4c", 0, 0.5407, 0.25], ["Am", "4a", 0, 0, 0], ["Te", "4c", 0, 0.9456, 0.25], ["Te", "8f", 0, 0.3772, 0.5614]], "relaxed_in": "r²SCAN+rVV10", "starting_structure": "a guess, made by putting other elements into another crystal's structure, with its cell estimated from like compounds, by learned potentials and a fit to DFT's volumes"}, "ground_state": {"method": "r²SCAN+rVV10", "program": "our DFT code", "energy_above_hull_meV_per_atom": 2, "magnetic_order": "antiferromagnetic", "kind_of_order_is_decided_in_this_method": false}, "notes_on_the_results": {"notes": ["The remaining notes are on the crystal's structure and ground state.", "The magnetic order is undecided, since the lowest states are too close to rank with confidence.", "Spin–orbit coupling takes the ground state's density of states at the Fermi level from 0.41 to 0.51 per eV per atom."]}, "run_times": {"this_property": ["Our DFT code, r²SCAN+rVV10 single point with Bader charges (24 atoms, 120 k-points, spin-polarised): 9.9 min on 16 vCPUs (Intel Xeon)."]}}